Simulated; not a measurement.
{"formula": "YBO2Se", "space_group": "Cmc2_1", "property": "self-trapping of a carrier as a small polaron", "of": {"carrier": "hole"}, "method": {"name": "r²SCAN supercell at one k-point, searched from several distortions in PBEsol, with the carrier's self-interaction avoided by taking its energy from an orbital of the distorted, neutral cell and its forces from a run with a twentieth of it, and corrected for the cell's size", "program": "VASP 6.6.1, with our DFT code for the permittivities, and pydefect 0.10.1 for the correction", "known_error": "In 34 cases in oxides and halides, of which only three were free holes, it agreed with measurement on whether a carrier traps itself."}, "notes": ["A starting distortion around a single atom was calculated for Se and O, and for no other element.", "Only a few of the crystal's bonds and sites were distorted, so a trap elsewhere isn't ruled out.", "The remaining notes are on the crystal's structure and ground state.", "The gap in r²SCAN is typically 20 to 30% too narrow, by our tests."], "caution": "Some of these results are doubtful; see the notes after them.", "values": {"trapping_energy_eV": 0.0}, "structure": {"cell": {"a": 5.635, "b": 16.49, "c": 4.18}, "sites": [["Y", "4a", 0, 0.1805, 0], ["B", "4a", 0, 0.0403, 0.4118], ["O", "4a", 0, 0.0315, 0.0808], ["O", "4a", 0, 0.116, 0.5155], ["Se", "4a", 0, 0.31, 0.5076]], "relaxed_in": "r²SCAN", "starting_structure": "a calculated one from the Open Quantum Materials Database"}, "ground_state": {"method": "r²SCAN", "program": "our DFT code", "energy_above_hull_meV_per_atom": 0, "magnetic_order": "none"}, "notes_on_the_results": {"notes": ["The supercell has 50 atoms, and its images lie 9.7 Å apart. In that cell, at one mean-value k-point, away from Γ, VASP relaxed six starting distortions with PBEsol, and then with r²SCAN the lowest that stayed localised and the likeliest that didn't. In r²SCAN, at that k-point, the undistorted cell's highest filled orbital is 82% on Se and 15% on Y, counting only what lies within spheres about the atoms.", "No self-trapped hole was found. Held on a pair of Se that were 4.18 Å apart, it costs 0.09 eV more than a free hole at the valence-band top, and is on the verge of spreading out. So the trapping energy is given as 0, though that cost is within this method's error. A large polaron, wider than the cell, isn't ruled out."]}, "run_times": {"this_property": ["Our DFT code, r²SCAN single point (10 atoms, 48 k-points): 8 s on 4 vCPUs (AMD EPYC).", "Our DFT code, r²SCAN DFPT Γ-point phonons, permittivity and Born charges with their ground state (10 atoms, 48 k-points, further k-points of its own for the field's response): 30 s on 16 vCPUs (AMD EPYC).", "pydefect, finite-size charge corrections, 4 runs: 3 to 4 s each on 4 vCPUs (Intel Xeon), summing to 13 s."]}}